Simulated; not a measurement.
{"formula": "TaW2", "space_group": "P-3m1", "property": "orbital make-up of the electronic states", "method": {"name": "r²SCAN, with Löwdin's projections of the states", "program": "our DFT code", "known_error": "In our tests on 61 crystals, our DFT code and VASP agreed within 0.05 eV on a centre and 1 point on a share nine times in ten, but another choice of orbitals often changes a share by 10 to 60% of itself, and typically moves a centre by 0.1 eV, or by 0.3 for an early metal's d and 0.7 for a metal's p."}, "notes": ["Our DFT code projects the states on free atoms' orbitals, made orthogonal by Löwdin's method, and our own script averages over energy, so counts and shares are approximate.", "A shell's centre is the mean energy of the middle 80% of its filled states, over all its element's atoms, and its marks are the means around their 10% and 90% points. Its count includes its share of the bonds, so a formally empty shell has one too.", "Energies are from the Fermi level, and states are counted down to −17 eV. A shell may have gaps between its marks, so its centre is a mean and needn't be a level. Weight in a distant band can pull a mark far out, and the centre too.", "Densities of states are of both spins, and are converged to about 5%, except beside narrow peaks and in dips. Those at the Fermi level are averaged over about 0.1 eV, so beside a steep edge they take in its tail.", "The rest of the states lies in shells that aren't named, such as most elements' outer s, or in no orbital, as between the atoms. Most metals' empty p shells aren't projected on, so their neighbours' counts and shares take in part of that weight.", "These states are calculated without spin–orbit coupling, which would split Ta 5d and W 5d."], "caution": "The crystal's structure or ground state is in some doubt; see the notes after the results.", "values": {"filled_shells": {"Ta 5d": {"electrons_per_atom": 4.0, "centre_eV": -2.29, "lower_mark_eV": -4.7, "upper_mark_eV": -0.5}, "W 5d": {"electrons_per_atom": 4.9, "centre_eV": -2.49, "lower_mark_eV": -4.6, "upper_mark_eV": -0.8}}, "states_at_the_fermi_level_per_eV_per_atom": 0.4, "mean_states_per_eV_per_atom_in_ranges_from_the_fermi_level": {"−1.5 to 0 eV": 1.06, "−0.3 to 0 eV": 0.59, "0 to 0.3 eV": 0.35, "0 to 1.5 eV": 0.4}, "shares_at_the_fermi_level_percent": {"W 5d": 46, "Ta 5d": 31, "the rest": 23}, "states_at_the_fermi_level_per_eV_per_atom_of_its_element": {"Ta 5d": 0.37, "W 5d": 0.28}}, "structure": {"cell": {"a": 4.524, "c": 2.786}, "sites": [["Ta", "1a", 0, 0, 0], ["W", "2d", "1/3", "2/3", 0.3412]], "relaxed_in": "r²SCAN", "starting_structure": "a calculated one from the Alexandria database"}, "ground_state": {"method": "r²SCAN", "program": "our DFT code", "energy_above_hull_meV_per_atom": 34, "magnetic_order": "none"}, "notes_on_the_results": {"notes": ["Within 1.5 eV of the Fermi level the density of states, per eV and atom and averaged over about 0.1 eV, is highest (1.50) at −1.30 eV. It stays above half of that from −2.83 to −0.23 eV, which reaches beyond those 1.5 eV. Within 1.5 eV of the Fermi level it is lowest (0.31) at +0.40 eV.", "The remaining notes are on the crystal's structure and ground state.", "The crystal lies 34 meV per atom above another structure of this formula, one from OQMD in space group I4/mmm."]}, "run_times": {"this_property": ["Our DFT code, r²SCAN single point with density of states (3 atoms, 1,053 k-points, 6,647-point k-mesh for the density of states): 22 s on 4 vCPUs (Intel Xeon)."]}}